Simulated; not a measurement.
{"film": "amorphous Ga–Zn oxide (Ga:Zn = 1:5)", "defect": "none", "method": "Plane-wave PAW DFT in VASP 6.6.1, with the potentials In_d, Ga_d_GW, Zn, O and H, at 450 eV, in a periodic amorphous cell of about 72 metal atoms, made self-consistent at the one k-point (¼, ¼, ¼). Each run begins with a rough one in PBEsol, which in a charged cell gives a BRMIX warning, as it starts from neutral atoms. Every run is a single point at a structure that r²SCAN relaxed in our DFT code, in a cell that a learned potential had quenched. r²SCAN and LAK are meta-GGAs, and HSE06 is a screened hybrid. A shift is a core electron's binding energy, as XPS sees it, less its element's mean in the perfect cell. An initial-state shift has no hole, and is that of the depth of r²SCAN's 1s level, for the metals too. A shift with the hole comes from the cost in total energy of taking an electron from one atom's O 1s, In 3d, Ga 2p or Zn 2p shell and out of the cell, while the valence electrons relax, without spin, and the atoms and the other core electrons are held. That cost less the 1s level's depth is set against its mean over eight O, or two atoms of that metal, drawn at random from the perfect cell, and the difference is added to the initial-state shift. So a cell's drawn atoms of one element have the same mean shift in every method, and the methods' agreement on the metals is partly by construction. The crystals were relaxed in r²SCAN in VASP, and then run likewise. In, Ga and Zn count as bonded to O within 2.65, 2.35 and 2.5 Å, and to H within 2.45, 2.2 and 2.25, and H to O within 1.3.", "film's_making": "The film is modelled by 7 cubic, periodic and stoichiometric cells of 150 atoms, with no surface and no hydrogen of their own. A learned potential cooled each from a melt, at 30 K/ps from 1,900 to 700 K, at no pressure. Most compositions were cooled more slowly, but those like this one then tend to crystallise. 1 more of this film's cells was dropped for beginning to crystallise. r²SCAN relaxed the cells to zero pressure, though a cube keeps a shear stress of about 1 GPa, and aged them: it put a vacancy (neutral, and +2) or a proton at each O, or a hydride beside each metal atom, relaxed, undid that and relaxed again, and kept any form that was over 0.04 eV lower with no O–O or metal–metal bond. A wider search can still find lower ones. A sputtered or ALD film isn't made so, and its structure may differ.", "known_errors": "An initial-state shift can have the wrong sign beside a defect: in our first 450 or so defects, r²SCAN's hole added 0.4 to 1.0 eV at a hydroxyl, and took 0.3 to 1.0 eV from a metal with trapped electrons, 0.2 ± 0.1 from a hydride's metal and 0.1 ± 0.2 from an O beside a vacancy. Beside a charged defect that was alone, with no free carriers, the shifts would be roughly 0.2 eV higher for each positive charge and lower for each negative one, which can be 100% of them, and that isn't added. The few drawn atoms leave the zero of the shifts with a hole unsure by about 0.04 eV, or 8% of a shift of 0.5 eV. In five defects' cells, a cutoff of 600 eV or four k-points moved r²SCAN's shifts by at most 0.01 eV, or 2% of their mean size. Between gases, such shifts were within about 5% of those of PySCF with all electrons, though each metal had only two or three gases. No larger cell was tried, and no second code has repeated a film.", "lab_check": "Against hydroxyls' measured O 1s shifts in eight crystalline hydroxides and oxyhydroxides, r²SCAN's were 14% (0.16 eV) off on average, mostly too small, which passes our bar of 25%. LAK's and HSE06's were 12% off. In amorphous InGaZnO₄, ZnGa₂O₄ and ZnAl₂O₄, seven separations of O 1s from a metal's line, less the same in that metal's own oxide, were 92% (0.23 eV) off in r²SCAN, which misses that bar, though the sources themselves scatter by 0.1 to 0.3 eV. The shifts of metal–metal bonds in GaSe and InSe had the right sign and were 33% too small, but are too few for a test. No shift at a vacancy or a hydride was checked.", "series": "XPS shifts: perfect cells of amorphous Ga–Zn oxide (Ga:Zn = 1:5)", "cell": {"name": "cell 7", "atoms": "Ga12 Zn60 O78", "side_Å": 12.29, "film's_density_g/cm³": 5.27}, "atoms": [{"line": "Ga 2p of atom 2", "neighbours": "O at 1.82, 1.84, 1.86 and 1.87 Å; nearest metal Zn at 2.87 Å", "initial-state_shift_in_r²SCAN_eV": 0.16, "shift_with_the_hole_eV": {"r²SCAN": 0.19, "LAK": 0.16, "HSE06": 0.2}}, {"line": "Ga 2p of atom 8", "neighbours": "O at 1.87, 1.90, 1.91, 1.92 and 2.30 Å; nearest metal Zn at 2.75 Å", "initial-state_shift_in_r²SCAN_eV": 0.22, "shift_with_the_hole_eV": {"r²SCAN": 0.19, "LAK": 0.21, "HSE06": 0.18}}, {"line": "Zn 2p of atom 19", "neighbours": "O at 1.96, 1.96, 2.00 and 2.17 Å; nearest metal Zn at 2.77 Å", "initial-state_shift_in_r²SCAN_eV": 0.08, "shift_with_the_hole_eV": {"r²SCAN": 0.06, "LAK": 0.07, "HSE06": 0.04}}, {"line": "Zn 2p of atom 68", "neighbours": "O at 1.96, 1.96, 2.03 and 2.14 Å; nearest metal Zn at 2.88 Å", "initial-state_shift_in_r²SCAN_eV": 0.14, "shift_with_the_hole_eV": {"r²SCAN": 0.16, "LAK": 0.16, "HSE06": 0.18}}, {"line": "O 1s of atom 72", "neighbours_(and_how_many_O_each_metal_has)": "Zn at 1.90 Å (4 O), Zn at 1.94 Å (4 O), Zn at 1.95 Å (4 O), Zn at 1.99 Å (4 O)", "initial-state_shift_in_r²SCAN_eV": -0.5, "shift_with_the_hole_eV": {"r²SCAN": -0.43, "LAK": -0.45, "HSE06": -0.44}}, {"line": "O 1s of atom 75", "neighbours_(and_how_many_O_each_metal_has)": "Zn at 1.96 Å (4 O), Zn at 1.96 Å (4 O), Zn at 2.01 Å (4 O), Zn at 2.02 Å (4 O)", "initial-state_shift_in_r²SCAN_eV": -0.46, "shift_with_the_hole_eV": {"r²SCAN": -0.54, "LAK": -0.53, "HSE06": -0.56}}, {"line": "O 1s of atom 79", "neighbours_(and_how_many_O_each_metal_has)": "Zn at 1.91 Å (4 O), Zn at 1.99 Å (4 O), Zn at 2.02 Å (4 O), Zn at 2.49 Å (5 O)", "initial-state_shift_in_r²SCAN_eV": -0.08, "shift_with_the_hole_eV": {"r²SCAN": -0.34, "LAK": -0.33, "HSE06": -0.32}}, {"line": "O 1s of atom 81", "neighbours_(and_how_many_O_each_metal_has)": "Ga at 1.83 Å (4 O), Zn at 1.96 Å (4 O), Zn at 1.99 Å (4 O), Zn at 2.44 Å (5 O)", "initial-state_shift_in_r²SCAN_eV": -0.13, "shift_with_the_hole_eV": {"r²SCAN": -0.06, "LAK": -0.06, "HSE06": -0.05}}, {"line": "O 1s of atom 89", "neighbours_(and_how_many_O_each_metal_has)": "Zn at 1.91 Å (4 O), Zn at 1.95 Å (4 O), Zn at 1.99 Å (4 O), Zn at 2.05 Å (4 O)", "initial-state_shift_in_r²SCAN_eV": 0.03, "shift_with_the_hole_eV": {"r²SCAN": 0.03, "LAK": 0.03, "HSE06": 0.02}}, {"line": "O 1s of atom 110", "neighbours_(and_how_many_O_each_metal_has)": "Ga at 1.88 Å (4 O), Zn at 1.94 Å (4 O), Zn at 2.00 Å (4 O), Zn at 2.01 Å (4 O)", "initial-state_shift_in_r²SCAN_eV": 0.51, "shift_with_the_hole_eV": {"r²SCAN": 0.63, "LAK": 0.64, "HSE06": 0.65}}, {"line": "O 1s of atom 127", "neighbours_(and_how_many_O_each_metal_has)": "Zn at 1.92 Å (4 O), Zn at 1.96 Å (4 O), Zn at 1.96 Å (4 O), Zn at 2.00 Å (4 O)", "initial-state_shift_in_r²SCAN_eV": 0.12, "shift_with_the_hole_eV": {"r²SCAN": 0.12, "LAK": 0.12, "HSE06": 0.13}}, {"line": "O 1s of atom 128", "neighbours_(and_how_many_O_each_metal_has)": "Zn at 1.93 Å (4 O), Zn at 1.94 Å (4 O), Zn at 1.95 Å (4 O), Zn at 1.97 Å (4 O)", "initial-state_shift_in_r²SCAN_eV": -0.09, "shift_with_the_hole_eV": {"r²SCAN": -0.01, "LAK": -0.02, "HSE06": -0.03}}], "initial-state_shifts_of_all_its_atoms_in_r²SCAN_eV": {"Ga": {"atoms": 12, "standard_deviation": 0.21, "least": -0.29, "most": 0.3, "mean_by_neighbours,_where_three_or_more_have_them": {"the 11 with 4 O": -0.02}}, "Zn": {"atoms": 60, "standard_deviation": 0.32, "least": -0.56, "most": 1.34, "mean_by_neighbours,_where_three_or_more_have_them": {"the 53 with 4 O": -0.01, "the 5 with 5 O": -0.17}}, "O": {"atoms": 78, "standard_deviation": 0.33, "least": -0.82, "most": 0.79, "mean_by_neighbours,_where_three_or_more_have_them": {"the 6 with Ga2Zn": 0.18, "the 11 with GaZn2": -0.27, "the 16 with GaZn3": 0.29, "the 4 with Zn3": -0.49, "the 34 with Zn4": -0.04, "the 3 with Zn5": -0.04}}}, "mean_binding_energy_of_O_1s_less_a_metal_line's,_less_the_same_in_its_crystalline_oxide_eV": {"Ga 2p, against β-Ga₂O₃": {"r²SCAN": -0.28, "LAK": -0.31, "HSE06": -0.35}, "Zn 2p, against ZnO": {"r²SCAN": -0.37, "LAK": -0.39, "HSE06": -0.37}}, "mean_seconds_for_one_hole_on_16_vCPUs,_with_the_last_two_starting_from_r²SCAN's_orbitals": {"the start in PBEsol": 204, "r²SCAN": 261, "LAK": 300, "HSE06": 2186}, "run_times": ["r²SCAN ground state, with core levels and field gradients, in VASP (150 atoms): 501 s on 16 vCPUs (Intel Xeon).", "single points with a core hole in r²SCAN, then LAK, then HSE06, in VASP, 12 runs (150 atoms): 2,197 to 3,890 s each on 16 vCPUs (AMD EPYC, Intel Xeon).", "LAK ground state, with core levels and field gradients, in VASP (150 atoms): 666 s on 16 vCPUs (AMD EPYC).", "HSE06 ground state, with core levels and field gradients, in VASP (150 atoms): 2,219 s on 16 vCPUs (Intel Xeon)."]}